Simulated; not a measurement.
{"formula": "ScCoSn", "space_group": "Cmcm", "property": "altermagnetism and spin splitting", "method": {"name": "r²SCAN", "program": "dft", "known_error": "Its classing of a given order agreed with a second analysis for all 137 antiferromagnets in our tests, so it is as sure as the calculated order and structure."}, "notes": ["The values leave out spin–orbit coupling.", "The remaining notes are on the crystal's structure and ground state.", "r²SCAN puts the magnetic metals Cr, Fe and Co too low in energy beside many of their compounds, so one that has been made can seem unstable, most of all where that element is among its competing phases.", "r²SCAN can give a metal moments that are too large, or that the real one lacks, and can choose the wrong order."], "caution": "The crystal's structure or ground state is in some doubt; see the notes after the results.", "structure": {"cell": {"a": 4.263, "b": 11.609, "c": 4.339}, "sites": [["Sc", "4c", 0, 0.108, 0.25], ["Co", "4c", 0, 0.7543, 0.25], ["Sn", "4c", 0, 0.3822, 0.25]], "relaxed_in": "r²SCAN", "starting_structure": "a calculated one from the Alexandria database"}, "values": {"is_altermagnet": false, "largest_spin_moment_within_a_sphere_μB": 1.27}, "ground_state": {"method": "r²SCAN", "program": "dft", "energy_above_hull_meV_per_atom": 57, "magnetic_order": "antiferromagnetic"}, "notes_on_the_results": {"notes": ["In the calculated order, spins are parallel out to 6.08 Å, and opposed in all of the Co–Co pairs at 6.10 Å and in all at 6.18 Å. The real crystal's pattern can be another.", "It isn't an altermagnet, since a translation takes one spin's atoms to the other's, which makes the two spins' bands the same at every k-point. None of the orders that were searched is one.", "The remaining notes are on the crystal's structure and ground state.", "Another structure of this formula, one from the Materials Project in space group Pnma, lies 35 meV per atom below the crystal."]}}